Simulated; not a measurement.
{"material": "amorphous Hf₅₇Al₄₃ oxynitride with 21% N", "nominal_atomic_percent": {"Al": 16.44, "Hf": 21.79, "N": 12.97, "O": 48.79}, "how_its_cells_were_made": "The learned potential PET-MAD-S 1.6 cooled 6 melts of about 102 atoms (starting temperature 4000 to 4500 K) at 88 to 98 K/ps, with its pressure corrected to DFT's, to 45% of their starting temperature, and then to 300 K in a few ps. VASP, in r²SCAN+rVV10 without spin, then relaxed each glass's atoms and volume at 0 K. Springs kept the hot anions from pairing. So fast a quench leaves more disorder than a real glass has, and the composition may really crystallise or unmix.", "cell": "Number 4 of 6. One cell's values scatter about the glass's.", "atoms_in_the_cell": {"Al": 17, "Hf": 22, "N": 13, "O": 50}, "structure": {"method": "A learned potential's quench, last relaxed in r²SCAN+rVV10 by our DFT code.", "cubic_cell_side_angstrom": 10.672, "positions_angstrom": {"Al": [[0.34, 3.06, 7.11], [4.81, 6.89, 0.19], [2.23, 7.08, 7.72], [6.07, 1.03, 1.31], [6.51, 3.4, 2.64], [3.86, 4.78, 2.79], [5.34, 7.2, 8.07], [4.7, 1.58, 7.67], [7.08, 10.25, 7.49], [0.13, 6.8, 5.22], [7.74, 6.36, 2.01], [10.32, 6.19, 10.41], [3.62, 2.52, 1.04], [6.15, 4.6, 8.68], [4.69, 7.16, 4.97], [0.53, 4.25, 3.16], [3.63, 4.5, 9.1]], "Hf": [[8.9, 0.24, 10.04], [2.72, 9.61, 3.25], [7.64, 7.81, 10.18], [3.1, 4.95, 5.99], [10.1, 8.7, 2.44], [0.28, 1.3, 1.96], [4.49, 9.81, 10.33], [2.08, 1.82, 5.07], [8.75, 5.42, 7.84], [10.2, 10.52, 5.27], [8.04, 8.04, 5.04], [8.55, 3.66, 0.58], [4.27, 9.71, 6.67], [7.73, 2.38, 6.57], [2.14, 6.63, 1.48], [9.88, 8.61, 7.87], [6.36, 8.9, 2.53], [7.97, 0.96, 3.55], [0.93, 3.42, 10.49], [5.08, 1.77, 4.49], [1.4, 9.06, 10.39], [1.39, 0.47, 8.06]], "N": [[9.37, 6.84, 6.47], [5.94, 1.03, 6.3], [8.43, 7.67, 3.01], [3.16, 8.06, 0.17], [9.69, 0.01, 3.02], [6.4, 7.31, 1.16], [7.47, 2.14, 1.63], [4.7, 3.22, 2.43], [10.58, 10.18, 9.26], [4.86, 5.77, 9.37], [3.15, 0.83, 6.86], [9.92, 1.85, 0.21], [8.86, 1.43, 5.25]], "O": [[1.27, 5.47, 0.04], [7.99, 9.31, 8.81], [7.07, 6.49, 8.44], [4.54, 1.14, 0.47], [9.95, 4.56, 9.56], [1.93, 2.11, 1.19], [5.92, 0.55, 3.02], [1.75, 6.67, 6.02], [3.79, 3.16, 5.21], [1.27, 10.14, 1.58], [6.8, 2.85, 4.32], [5.21, 0.04, 8.55], [9.39, 7.08, 9.17], [6.44, 10.11, 0.63], [3.61, 8.21, 7.8], [4.7, 3.3, 8.21], [1.5, 3.72, 5.99], [1.04, 7.76, 8.75], [4.72, 6.32, 6.54], [8.75, 6.08, 0.59], [3.05, 3.57, 10.4], [2.66, 10.46, 9.55], [0.69, 9.6, 6.84], [6.09, 8.76, 6.87], [1.62, 7.92, 2.99], [3.44, 0.89, 3.77], [7.54, 4.69, 2.28], [2.54, 5.3, 7.97], [6.18, 7.49, 4.2], [10.41, 3.89, 1.62], [8.89, 9.21, 0.63], [7.43, 9.77, 4.17], [10.59, 5.55, 4.07], [3.8, 8.76, 4.93], [7.06, 4.3, 7.16], [4.06, 5.96, 1.52], [7.24, 3.9, 9.84], [0.32, 7.61, 0.8], [8.64, 9.58, 6.45], [0.75, 2.53, 3.64], [7.97, 1.1, 8.2], [0.49, 1.42, 6.41], [9.43, 3.64, 7.04], [10.23, 8.46, 4.59], [4.39, 9.23, 2.2], [1.07, 2.5, 8.63], [1.37, 10.63, 4.42], [3.9, 5.76, 4.26], [5.6, 8.24, 9.59], [2.11, 4.8, 2.61]]}}, "density": {"method": "The volume that VASP's r²SCAN+rVV10 gave after the learned potential's quench.", "known_error": "It was 4% from the measured density (root mean square) in 45 oxide glasses and dense films.", "g_per_cm3": 7.33}, "thermal_conductivity": {"method": "Calculated by the harmonic theory of Allen and Feldman, in r²SCAN+rVV10 without spin, by our plane-wave PAW DFT code. That relaxed the cell's atoms again at its volume, to 0.003 eV/Å, and found its force constants by perturbation theory, at 500 eV and Γ. They were interpolated to 4×4×4 wavevectors, with the long-ranged forces of the Born charges. A mode's diffusivity sums its couplings to the others by the heat flux, and we gave that sum's delta function a Gaussian's standard deviation of 1.3 meV, which is four spacings of the lower half of the modes. The modes have Bose–Einstein statistics, and the structure is frozen at every temperature. Anharmonicity, the long free paths of sound waves, any electrons' heat and a film's interfaces are left out.", "known_error": "It usually reads low, and it failed its check on films. For about 55 bulk oxide glasses at room temperature, it gave a median 0.8 of the measured value, and 0.65 to 1.1 for eight in ten. About a quarter of those were measured as diffusivities, which we multiplied by our own heat capacities. For 19 oxide and nitride films the median was 0.8 too, but that range was 0.5 to 1.6, and it predicted the changes between one laboratory's films no better than assuming none. In–Zn and In–Ga–Zn oxides read 0.45 to 0.75, and no oxide of Hf or Zr could be checked. Other temperatures are nearly unchecked, and the cold values can be much lower still, as Si₃N₄'s was at 100 K.", "at_300_k_w_per_m_k": 0.829, "along_x_y_and_z_at_300_k_w_per_m_k": [0.848, 0.823, 0.818], "by_temperature_w_per_m_k": {"100 K": 0.361, "150 K": 0.525, "200 K": 0.657, "250 K": 0.756, "300 K": 0.829, "400 K": 0.923, "500 K": 0.977, "600 K": 1.01}}, "dielectric_response": {"method": "Perturbation theory in r²SCAN+rVV10 by our DFT code, on a shifted 2×2×2 mesh, with the ions' part from the harmonic modes at Γ. One soft mode can dominate that part in a cell.", "known_error": "These weren't themselves checked against measurements. In 356 oxide cells both constants were a median 2% above those of a method in VASP, whose static constant erred by about 25% against measured oxides. That one was 1.6 to 1.8 times too high for five of nine films with much La or Zr, and only 0.4 to 0.6 of the four highest measured constants, those of Nb₂O₅, SrTa₂O₆, LaLuO₃ and a bismuth borate.", "electronic_dielectric_constant": 4.28, "static_dielectric_constant": 19.7, "mean_born_charges_e": {"Al": 2.88, "Hf": 4.73, "N": -2.85, "O": -2.32}}, "run_times": ["r²SCAN+rVV10 relaxation, perturbation theory with a field and Allen–Feldman sums in our DFT code (102 atoms): 716 s on 16 vCPUs (AMD EPYC)."]}